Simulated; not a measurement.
{"capacitor": "A film of tetragonal (P4mm) BaTiO₃ (001), 17 cation planes thick, ending in TiO₂, at the polar bulk's lattice, between Ag(001) electrodes", "model": "It's a periodic stack at 0 K, which starts as one domain with abrupt, coherent interfaces, though the search may move their outermost anions. One slab of the electrode joins the film's top to the next image's bottom, which shorts the capacitor. The cell's area is 15.7 Å², each plane has 1 of the film's cations, and the electrodes are strained onto it. All but three planes at each face of the film move sideways as one, so in its middle the octahedra can't tilt, nor the film polarise in its plane. Each electrode is centred on the fourfold axis of a simple perovskite's cell, and the stack is held to whatever symmetry it has.", "method": "Plane-wave PAW DFT in VASP 6.6.1 at 520 eV, with 6 irreducible k-points, Gaussian smearing of 0.15 eV and no spin. For each face the learned potential PET-MAD proposed structures, from the registries that keep a simple perovskite's fourfold axis, at one orientation of the electrode. The whole stack's atoms and its third cell vector were then relaxed in r²SCAN+rVV10, with PET-MAD proposing the steps. Every other method is a single point on that structure. A barrier is the distance from the Fermi level to the film's band edge, extrapolated to its outermost cations along the straight line of the electrostatic potential at its middle's atoms, whose slope is the field. In a polar (001) fluorite that line is fitted with a tail from each face, which falls to 31% a plane, so its field is the one that the middle would have without the faces' distortions. r²SCAN+rVV10's edges are those of a crystal that repeats the film's middle, on a Γ-centred mesh and without spin–orbit coupling. Each other method's edges are those, moved by its difference from r²SCAN+rVV10 in the bulk. r²SCAN+rVV10, PBEsol, LDA and RPBE, whose gaps are too small, are each self-consistent in the whole stack, as is TASK, whose gap is wider. The values with HSE06's edges keep r²SCAN+rVV10's potential and Fermi level in the stack. The polarisation is the Berry phase of the crystal that repeats the middle, and the displacement field adds the electrons' response to the film's field, by PBEsol's optical permittivity. A layer's offset is null where it lacks a fifth or more of the bulk's anions. A contact is a pair within 1.2 times the sum of its covalent radii, and isn't a bond where anions lie between two metals.", "known_errors": "These ideal interfaces miss our marks against measured ones, which are rough, oxidised and full of defects. Our 52 barriers with HSE06's edges are a mean of 0.6 eV (28%) off, counting three that we couldn't calculate as wholly wrong, and their changes between electrodes 0.47 eV (94%), with 71% of signs right. In GaN the Fermi level always came out too near the valence band, by up to 1.2 eV. In our own tests, HSE06 in the whole stack differed from its edges alone by a mean of 0.15 eV, and by up to 0.7 (25%). An electrode twice as thick moved two stacks' barriers by up to 0.07 eV (3%), and Quantum ESPRESSO matched VASP's PBEsol barriers to a mean of 0.01 eV (under 1%). The barriers' changes on switching also miss our mark. Eight are a mean of 0.7 eV (130%) from measured ones, which is worse than guessing no change. SrRuO₃'s screening length on BaTiO₃ is 2.1 and 3.4 times two measured ones. An electrode twice as thick moved two stacks' changes by 0.05 eV (14 and 10%). Faces of nearly the same energy can have very different barriers, and the search can miss a lower one. Between HfO₂, Hf₀.₅Zr₀.₅O₂ and ZrO₂ on one electrode, beyond the usual shift between those films, 30% of the barriers differed by over 0.25 eV (14% of their mean), and the worst by 2.5 eV, which can reverse the change on switching. So such a difference may come from the face that was found, and not from the film or electrode.", "numerical_checks": "The relaxation took 49 DFT points, and left a largest force of 0.007 eV/Å. A single point with spin kept some moments, but changed the energy by under 0.005 eV a cell, which is too little to tell whether the stack is magnetic. A finer k-mesh moves PBEsol's barriers by up to 0.042 eV (2.3% of its gap), and the voltage across the film from 0.004 to -0.010 V.", "doubts": ["Some of these results are doubtful; see the notes after them."], "the_film's_bulk": {"lattice": "stress-free", "atoms_in_its_cell": 5, "that_cell's_r²SCAN+rVV10_edges_A": [3.965, 3.965, 4.061], "angles_deg": [90.0, 90.0, 90.0], "gaps_eV": {"r²SCAN+rVV10": 2.23, "PBEsol": 1.83, "LDA": 1.78, "RPBE": 1.91, "TASK": 2.62, "HSE06": 3.33}, "the_polar_phase's_r²SCAN+rVV10_polarisation_across_the_film_uC_per_cm2": 34.4, "its_PBEsol_optical_permittivity": 5.65}, "the_electrodes": {"crystal": "fcc Ag", "face": "Ag(001)", "r²SCAN+rVV10_bulk_a_b_c_A": [4.084, 4.084, 4.084], "principal_strains_to_fit_the_film_percent": [-2.9, -2.9], "atomic_planes": 5, "atoms_in_its_first_plane": {"Ag": 2}}, "polarised_upwards": {"outcome": "Its polar displacements reverse part of the way across, and point inwards on both sides, so its polarisation and field are only means over two opposed domains.", "between_the_outermost_cation_planes_A": 31.94, "r²SCAN+rVV10_in_the_middle": {"upward_polarisation_of_its_structure_at_no_field_uC_per_cm2": 5.2, "upward_displacement_field_uC_per_cm2": 5.2, "strain_across_the_film_percent": -1.3}, "r²SCAN+rVV10_cation_planes_from_the_bottom": {"height_A": [0.0, 1.88, 4.01, 5.96, 8.04, 9.99, 12.05, 14.0, 16.01, 17.99, 19.96, 21.98, 23.94, 26.0, 27.94, 30.06, 31.94], "cations'_offset_above_their_layer's_anions_A": [0.15, 0.06, 0.13, 0.09, 0.11, 0.08, 0.08, 0.05, 0.03, 0.0, -0.04, -0.05, -0.09, -0.08, -0.12, -0.06, -0.15], "that_offset_in_the_bulk_A": [0.14, 0.13, 0.14, 0.13, 0.14, 0.13, 0.14, 0.13, 0.14, 0.13, 0.14, 0.13, 0.14, 0.13, 0.14, 0.13, 0.14], "states_at_the_Fermi_level_per_eV_and_cation": [0.08, 0.0036, 0.15, 0.003, 0.34, 0.006, 0.63, 0.0099, 0.92, 0.012, 0.91, 0.0096, 0.6, 0.0054, 0.29, 0.0044, 0.1], "cations'_mean_Bader_charge_e": [2.21, 1.56, 2.29, 1.56, 2.28, 1.56, 2.28, 1.56, 2.27, 1.55, 2.27, 1.56, 2.28, 1.56, 2.28, 1.56, 2.21]}, "r²SCAN+rVV10_interfaces": {"bottom": {"outermost_cations_to_the_electrode's_first_plane_A": 2.51, "that_plane's_buckling_A": 0.0, "outermost_non-metals'_heights_beyond_those_cations_A": {"O": [0.15, 0.15]}, "contacts_from_the_film_to_the_electrode": [{"pair": "O–Ag", "per_nm2": 12.7, "shortest_and_mean_A": [2.35, 2.35]}, {"pair": "Ti–Ag", "per_nm2": 25.4, "shortest_and_mean_A": [3.2, 3.2]}], "Bader_charge_of_the_electrode's_nearer_half_e_per_nm2": 1.13, "outermost_non-metals'_mean_Bader_charges_e": {"O": -1.23}, "search": "Of 4 structures relaxed on PET-MAD, no other was distinct and low enough to try in DFT."}, "top": {"outermost_cations_to_the_electrode's_first_plane_A": 2.5, "that_plane's_buckling_A": 0.0, "outermost_non-metals'_heights_beyond_those_cations_A": {"O": [0.15, 0.15]}, "contacts_from_the_film_to_the_electrode": [{"pair": "O–Ag", "per_nm2": 12.7, "shortest_and_mean_A": [2.36, 2.36]}, {"pair": "Ti–Ag", "per_nm2": 25.4, "shortest_and_mean_A": [3.19, 3.19]}], "Bader_charge_of_the_electrode's_nearer_half_e_per_nm2": 1.1, "outermost_non-metals'_mean_Bader_charges_e": {"O": -1.23}, "search": "Of 4 structures relaxed on PET-MAD, no other was distinct and low enough to try in DFT."}}, "r²SCAN+rVV10_structure": {"formula": "Ti9O26Ba8Ag10", "cell_A": [[3.965, 0.0, 0.0], [0.0, 3.965, 0.0], [0.0, 0.0, 45.352]], "atoms_x_y_z_A": "Ag 0.00 0.00 -4.59; Ag 1.98 1.98 -4.58; Ag 1.98 0.00 -2.51; Ag 0.00 1.98 -2.51; O 1.98 0.00 -0.15; O 0.00 1.98 -0.15; Ti 1.98 1.98 0.00; O 1.98 1.98 1.82; Ba 0.00 0.00 1.88; O 1.98 0.00 3.88; O 0.00 1.98 3.88; Ti 1.98 1.98 4.01; O 1.98 1.98 5.86; Ba 0.00 0.00 5.96; O 1.98 0.00 7.93; O 0.00 1.98 7.93; Ti 1.98 1.98 8.04; O 1.98 1.98 9.91; Ba 0.00 0.00 9.99; O 1.98 0.00 11.96; O 0.00 1.98 11.96; Ti 1.98 1.98 12.05; O 1.98 1.98 13.96; Ba 0.00 0.00 14.00; O 1.98 0.00 15.99; O 0.00 1.98 15.99; Ti 1.98 1.98 16.01; Ba 0.00 0.00 17.99; O 1.98 1.98 17.99; Ti 1.98 1.98 19.96; O 1.98 0.00 20.00; O 0.00 1.98 20.00; Ba 0.00 0.00 21.98; O 1.98 1.98 22.03; Ti 1.98 1.98 23.94; O 1.98 0.00 24.03; O 0.00 1.98 24.03; Ba 0.00 0.00 26.00; O 1.98 1.98 26.08; Ti 1.98 1.98 27.94; O 1.98 0.00 28.06; O 0.00 1.98 28.06; Ba 0.00 0.00 30.06; O 1.98 1.98 30.12; Ti 1.98 1.98 31.94; O 1.98 0.00 32.09; O 0.00 1.98 32.09; Ag 1.98 0.00 34.44; Ag 0.00 1.98 34.44; Ag 1.98 1.98 36.51; Ag 0.00 0.00 36.53; Ag 1.98 0.00 38.64; Ag 0.00 1.98 38.64"}}, "notes_on_the_results": {"doubts": ["In this stack, the film didn't keep its starting state throughout. Its polar displacements reverse part of the way across, and point inwards on both sides, so its polarisation and field are only means over two opposed domains.", "In this stack, in r²SCAN+rVV10 a band edge at a face is past the Fermi level, so carriers have spilled into the film and fill its middle. ", "In this stack, the potential in the film's middle strays 0.07 eV (rms) from a straight line, so its field and barriers are rough."]}, "run_times": ["r²SCAN+rVV10 relaxation of the film's bulk crystal in VASP (5 atoms): 494 s on 32 vCPUs (AMD EPYC).", "r²SCAN+rVV10, PBEsol, LDA, RPBE, TASK band edges of the film's bulk crystal in VASP (5 atoms): 51 s on 32 vCPUs (AMD EPYC).", "HSE06 band edges of the film's bulk crystal in VASP (5 atoms): 881 s on 32 vCPUs (AMD EPYC).", "r²SCAN+rVV10 Berry phases and PBEsol optical permittivity of the film's bulk crystal in VASP (5 atoms): 1,003 s on 32 vCPUs (AMD EPYC).", "r²SCAN+rVV10 relaxation of an electrode's bulk crystal in VASP (4 atoms): 285 s on 16 vCPUs (AMD EPYC).", "search for an interface's structure with the learned potential PET-MAD, 2 runs (28 atoms): 21 s each on 8 vCPUs (AMD EPYC).", "first relaxation of a capacitor with the learned potential PET-MAD (53 atoms): 11 s on 8 vCPUs (AMD EPYC).", "r²SCAN+rVV10 relaxation of a capacitor in VASP, with steps from PET-MAD, 4 runs (53 atoms): 713 to 3,121 s each on 32 vCPUs (AMD EPYC, Intel Xeon).", "r²SCAN+rVV10 single point of a capacitor in VASP, with Bader charges by critic2, 3 runs (53 atoms): 291 to 365 s each on 32 vCPUs (AMD EPYC, Intel Xeon).", "PBEsol, LDA, RPBE single points of a capacitor in VASP (53 atoms): 297 s on 32 vCPUs (AMD EPYC).", "PBEsol single point of a capacitor in VASP (53 atoms): 249 s on 32 vCPUs (Intel Xeon).", "r²SCAN+rVV10 single point of a capacitor with spin in VASP (53 atoms): 857 s on 32 vCPUs (Intel Xeon).", "TASK single point of a capacitor in VASP (53 atoms): 247 s on 32 vCPUs (AMD EPYC).", "r²SCAN+rVV10 band edges and Berry phase of a crystal that repeats the film's middle in VASP (5 atoms): 88 s on 32 vCPUs (Intel Xeon)."]}